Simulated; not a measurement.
{"material": "amorphous SiO₂/largely crystalline HfO₂ with an oxide layer of 75% Pa and 25% B", "family": "dipole layers between amorphous silica and largely crystalline hafnia", "design": {"dopant": "B", "codopant": "Pa", "share": 75}, "added_cations_1e14_per_cm2": {"B": 1.81, "Pa": 5.44}, "method": "Learned potentials made this structure. NEP89 quenched the two films, and PET-MAD relaxed them, and then, with every mass set to 25 u, melted the middle of the stack at 5000 K, held it at 3200 K for 4.5 ps, cooled it to 1400 K in 9 ps and then to 100 K, and relaxed it. r²SCAN at 500 eV (PAW, Γ point, dipole correction) then relaxed it for up to 12 steps, towards 0.12 eV/Å. Atoms tagged 0 stayed where the potentials put them, and those tagged 2 moved as one body. The undoped stacks' and crystalline oxides' values were calculated beforehand in the DFT code, with the same PAW files. A threshold shift is the vacuum step of a blank, which is the same stack with a layer of HfO₂, less this stack's.", "check_against_measurements": "This method missed its check: for six elements, differences between mean shifts were 0.32 V off, where 0.25 was allowed and predicting no change gives 0.44. That supports a large change's direction, and not its size. The other quantities are unchecked. No measured shift was compared for B. No measured shift was compared for Pa.", "limits": "There is no silicon channel, gate metal or fixed charge, and the layer was put at the interface by hand. The potentials have no explicit long-range electrostatics. PET-MAD's energies favour large dipoles more than r²SCAN's do, so it probably exaggerates differences between layers. The slab's free faces can set its gap. The melt's height is fixed by an assumed volume for each oxide, which the added thickness mostly repeats.", "note": "This is one small glass. Its step scatters from glass to glass by 0.6 to 1.2 V, depending on the layer, so only the mean of many is a prediction. A state's shares are as the DFT code divides it among the atoms, and another division would give other shares.", "zero_of_the_shifts": "The blank only adds HfO₂ to HfO₂, which should shift nothing, yet its vacuum step lies 0.26 ± 0.05 V from that of the stack with no layer, for an unknown cause. So the zero of these shifts is unsure by about that much, and those from the blank were mostly more negative than the measured ones. This layer's mean shift is negative from the blank and positive from the stack with no layer, so the calculation doesn't show which way it moves a threshold.", "threshold_shift_of_all_cells_V": {"mean": -0.244, "standard_error": 0.064, "cells": 126, "mean_from_the_stack_with_no_layer": 0.022}, "r2SCAN": {"vacuum_step_hafnia_less_silica_eV": -0.668, "slab_gap_eV": 2.411, "highest_filled_state_shares": {"O": 0.95, "Si": 0.0, "Hf": 0.04, "B": 0.0, "Pa": 0.0}, "lowest_empty_state_shares": {"O": 0.12, "Si": 0.0, "Hf": 0.0, "B": 0.0, "Pa": 0.87}, "threshold_shift_V": -0.916, "largest_force_left_eV_per_angstrom": 0.053, "dopants": {"B": {"effective_coordination_number": 2.98, "oxygen_bond_angstrom": 1.374, "share_of_its_oxygens_on_Si": 0.33, "share_of_its_oxygens_on_Hf": 0.33}, "Pa": {"effective_coordination_number": 5.35, "oxygen_bond_angstrom": 2.175, "share_of_its_oxygens_on_Si": 0.41, "share_of_its_oxygens_on_Hf": 0.75}}, "Si_O_Si_bridges": 38, "oxygens_on_one_Si": 20, "O_O_bonds": 0}, "structure_from_the_learned_potentials": {"cell_angstrom": [10.5, 10.5, 30.0], "elements": "O O Si O O O O Si O O O Si O O O Si O Si Si O O O O O O O Si O Si Si O O O Si O O Si O Si O Si O O O O Si O O Si O Si O O O O Si O O Si O O Si Si O O Si Si O Si Si O O O Hf O Hf O Hf Hf Hf Hf Hf O O O O O Hf O O O O O O O Hf O Hf O Hf O Hf O O Hf O Hf O Hf O O O Hf O O O O Hf O O O O O Hf O Hf Hf O O O Hf O Hf O O O O Hf O Hf O O O O O B Pa O Pa O O O O O O O Pa O O Pa O O O B Pa O O O O Pa", "tags": "01110110011110011111010011011001010100000110011000001100011110110000110111122212122222121112121122212221112212111122212212121121121111112222212111111111111111111111111111", "positions_angstrom": [[8.967, 6.445, 8.484], [10.208, 0.116, 13.156], [4.888, 3.621, 12.486], [4.838, 6.734, 10.127], [9.405, 0.626, 8.371], [7.68, 6.794, 13.169], [9.576, 4.675, 10.659], [9.169, 3.607, 6.616], [5.308, 5.463, 5.657], [4.621, 2.718, 17.87], [7.484, 9.198, 12.972], [8.124, 7.968, 12.097], [5.392, 5.111, 12.113], [7.286, 8.563, 8.248], [1.901, 3.538, 7.897], [6.09, 2.612, 17.199], [8.835, 0.296, 10.877], [2.05, 4.369, 9.26], [9.824, 10.328, 9.692], [2.882, 9.406, 10.0], [4.008, 9.13, 7.737], [3.642, 4.664, 9.394], [6.119, 5.39, 8.089], [0.86, 5.498, 9.158], [5.209, 7.736, 12.569], [3.133, 6.292, 12.421], [3.455, 10.267, 8.733], [5.474, 0.394, 11.88], [2.027, 10.189, 11.148], [6.698, 5.622, 6.538], [3.082, 10.198, 5.575], [0.746, 0.226, 10.317], [2.336, 0.606, 7.909], [9.417, 1.12, 12.163], [7.866, 4.524, 6.19], [10.298, 2.438, 11.952], [9.377, 0.523, 6.744], [7.292, 7.122, 6.182], [1.704, 3.716, 6.295], [3.676, 7.601, 5.442], [1.979, 0.696, 6.314], [9.721, 7.727, 12.137], [8.03, 1.621, 12.804], [3.804, 6.419, 7.621], [4.608, 0.813, 9.255], [3.155, 3.262, 17.464], [0.232, 8.634, 14.369], [8.884, 2.026, 6.291], [8.414, 7.812, 9.159], [9.402, 3.874, 8.201], [4.685, 5.792, 8.813], [0.396, 0.261, 6.166], [1.583, 3.54, 10.556], [5.954, 3.034, 13.586], [2.661, 4.949, 5.732], [9.754, 5.168, 9.106], [0.123, 4.007, 5.933], [0.829, 4.88, 12.675], [7.987, 2.601, 19.727], [3.495, 3.628, 13.334], [7.651, 7.677, 10.586], [7.172, 8.71, 6.614], [0.292, 3.894, 11.491], [4.85, 2.767, 11.118], [8.358, 9.813, 6.245], [4.127, 9.036, 6.121], [3.829, 6.07, 6.039], [2.122, 2.226, 5.738], [4.597, 6.515, 11.737], [4.498, 1.208, 10.879], [5.762, 9.239, 5.948], [9.719, 8.754, 9.344], [2.71, 8.572, 17.863], [6.762, 6.116, 17.006], [0.735, 5.399, 15.302], [3.816, 9.315, 23.024], [0.314, 5.434, 24.504], [2.063, 1.479, 24.127], [5.052, 5.869, 20.392], [7.311, 4.071, 23.034], [3.489, 6.692, 17.522], [2.064, 6.731, 24.132], [9.054, 5.481, 22.552], [7.316, 7.879, 24.558], [9.052, 0.231, 22.54], [0.314, 7.877, 24.554], [3.792, 9.45, 20.861], [0.313, 4.068, 23.029], [3.69, 4.364, 20.937], [3.333, 4.619, 16.548], [10.329, 7.541, 16.898], [5.566, 8.201, 22.743], [0.761, 3.807, 20.905], [2.063, 5.48, 22.548], [0.384, 9.425, 20.897], [10.221, 5.466, 17.16], [7.311, 2.626, 24.556], [7.313, 9.317, 23.024], [9.06, 2.955, 22.74], [8.681, 6.124, 20.293], [9.063, 8.201, 22.74], [0.312, 9.316, 23.025], [7.308, 0.184, 24.498], [6.811, 6.673, 20.56], [6.101, 9.719, 16.973], [7.146, 1.46, 20.504], [9.059, 1.48, 24.126], [5.562, 2.954, 22.742], [0.511, 1.813, 17.91], [5.565, 5.483, 22.55], [4.178, 1.743, 20.759], [3.186, 6.964, 15.486], [6.221, 7.768, 14.262], [7.921, 4.043, 20.494], [3.815, 0.181, 24.497], [2.065, 2.952, 22.737], [0.314, 2.624, 24.549], [2.414, 2.436, 20.628], [5.561, 0.232, 22.538], [3.814, 7.876, 24.554], [5.494, 9.601, 14.901], [2.064, 8.201, 22.74], [8.34, 2.615, 15.296], [5.565, 6.73, 24.136], [5.144, 10.263, 18.547], [7.374, 4.205, 14.6], [5.561, 1.477, 24.127], [8.418, 5.803, 18.259], [3.371, 6.844, 19.855], [0.305, 0.184, 24.497], [5.446, 0.29, 20.441], [0.107, 10.055, 18.214], [1.762, 5.402, 20.137], [7.9, 9.966, 17.829], [5.988, 5.919, 15.007], [7.287, 2.599, 18.266], [7.31, 5.434, 24.514], [9.062, 6.732, 24.136], [3.81, 2.624, 24.556], [3.814, 4.068, 23.031], [2.061, 0.229, 22.544], [5.376, 7.726, 17.094], [3.813, 5.434, 24.506], [6.388, 4.036, 16.451], [2.992, 0.952, 11.47], [0.49, 9.484, 13.313], [6.488, 0.63, 13.719], [8.853, 4.525, 13.319], [8.877, 10.021, 19.922], [7.592, 8.067, 15.925], [6.033, 1.275, 16.258], [2.391, 3.575, 18.903], [8.907, 8.077, 19.566], [1.736, 0.994, 19.457], [10.019, 1.143, 16.245], [0.191, 6.471, 20.434], [9.525, 9.229, 16.395], [7.078, 9.46, 20.918], [8.582, 5.545, 15.707], [2.026, 9.233, 19.613], [2.174, 2.168, 16.81], [1.588, 9.34, 12.463], [5.227, 5.604, 18.401], [8.867, 1.425, 15.564], [2.82, 5.343, 14.355], [8.222, 0.238, 15.176], [10.292, 3.624, 17.73], [1.587, 5.95, 18.118], [9.421, 1.775, 19.491], [9.898, 6.216, 13.748]]}, "structure_after_r2SCAN": {"cell_angstrom": [10.5, 10.5, 30.0], "elements": "O O Si O O O O Si O O O Si O O O Si O Si Si O O O O O O O Si O Si Si O O O Si O O Si O Si O Si O O O O Si O O Si O Si O O O O Si O O Si O O Si Si O O Si Si O Si Si O O O Hf O Hf O Hf Hf Hf Hf Hf O O O O O Hf O O O O O O O Hf O Hf O Hf O Hf O O Hf O Hf O Hf O O O Hf O O O O Hf O O O O O Hf O Hf Hf O O O Hf O Hf O O O O Hf O Hf O O O O O B Pa O Pa O O O O O O O Pa O O Pa O O O B Pa O O O O Pa", "tags": "01110110011110011111010011011001010100000110011000001100011110110000110111122212122222121112121122212221112212111122212212121121121111112222212111111111111111111111111111", "positions_angstrom": [[8.967, 6.445, 8.484], [10.231, 0.124, 13.145], [4.918, 3.603, 12.432], [4.853, 6.734, 10.123], [9.405, 0.626, 8.371], [7.684, 6.829, 13.15], [9.562, 4.68, 10.653], [9.169, 3.607, 6.616], [5.308, 5.463, 5.657], [4.616, 2.665, 17.799], [7.423, 9.23, 12.947], [8.117, 8.024, 12.096], [5.432, 5.094, 12.093], [7.286, 8.563, 8.248], [1.901, 3.538, 7.897], [6.089, 2.562, 17.151], [8.851, 0.29, 10.873], [2.045, 4.368, 9.262], [9.833, 10.325, 9.682], [2.893, 9.401, 10.003], [4.008, 9.13, 7.737], [3.633, 4.674, 9.4], [6.119, 5.39, 8.089], [0.86, 5.498, 9.158], [5.197, 7.698, 12.582], [3.146, 6.22, 12.383], [3.455, 10.267, 8.733], [5.44, 0.416, 11.912], [2.034, 10.198, 11.133], [6.698, 5.622, 6.538], [3.082, 10.198, 5.575], [0.76, 0.222, 10.29], [2.336, 0.606, 7.909], [9.414, 1.114, 12.166], [7.866, 4.524, 6.19], [10.278, 2.444, 11.955], [9.377, 0.523, 6.744], [7.292, 7.122, 6.182], [1.704, 3.716, 6.295], [3.676, 7.601, 5.442], [1.979, 0.696, 6.314], [9.716, 7.782, 12.183], [8.026, 1.573, 12.823], [3.804, 6.419, 7.621], [4.608, 0.813, 9.255], [3.13, 3.129, 17.364], [0.254, 8.657, 14.37], [8.884, 2.026, 6.291], [8.414, 7.812, 9.159], [9.402, 3.874, 8.201], [4.685, 5.792, 8.813], [0.396, 0.261, 6.166], [1.568, 3.553, 10.568], [5.966, 2.979, 13.528], [2.661, 4.949, 5.732], [9.754, 5.168, 9.106], [0.123, 4.007, 5.933], [0.779, 4.901, 12.687], [8.008, 2.482, 19.664], [3.528, 3.591, 13.279], [7.662, 7.682, 10.589], [7.172, 8.71, 6.614], [0.267, 3.899, 11.491], [4.864, 2.77, 11.059], [8.358, 9.813, 6.245], [4.127, 9.036, 6.121], [3.829, 6.07, 6.039], [2.122, 2.226, 5.738], [4.611, 6.487, 11.723], [4.494, 1.209, 10.867], [5.762, 9.239, 5.948], [9.722, 8.75, 9.343], [2.778, 8.459, 17.809], [6.818, 6.055, 16.962], [0.759, 5.451, 15.228], [3.819, 9.155, 22.936], [0.317, 5.273, 24.416], [2.066, 1.318, 24.039], [5.05, 5.727, 20.31], [7.314, 3.911, 22.946], [3.527, 6.592, 17.426], [2.067, 6.57, 24.044], [9.057, 5.321, 22.464], [7.319, 7.718, 24.471], [9.055, 0.07, 22.453], [0.317, 7.716, 24.466], [3.813, 9.338, 20.764], [0.316, 3.907, 22.941], [3.687, 4.226, 20.837], [3.271, 4.472, 16.419], [10.301, 7.453, 16.823], [5.57, 8.04, 22.655], [0.782, 3.664, 20.814], [2.066, 5.32, 22.46], [0.393, 9.276, 20.806], [10.275, 5.396, 17.11], [7.314, 2.466, 24.468], [7.316, 9.156, 22.936], [9.063, 2.794, 22.652], [8.682, 6.017, 20.247], [9.066, 8.04, 22.652], [0.316, 9.156, 22.937], [7.311, 0.024, 24.41], [6.802, 6.54, 20.474], [6.155, 9.668, 16.931], [7.212, 1.289, 20.422], [9.062, 1.32, 24.038], [5.565, 2.794, 22.654], [0.532, 1.702, 17.871], [5.568, 5.322, 22.462], [4.219, 1.65, 20.68], [3.34, 6.851, 15.388], [6.19, 7.72, 14.281], [7.902, 3.913, 20.439], [3.818, 0.021, 24.409], [2.068, 2.791, 22.649], [0.317, 2.464, 24.461], [2.434, 2.292, 20.558], [5.564, 0.071, 22.45], [3.817, 7.715, 24.466], [5.509, 9.568, 14.889], [2.067, 8.041, 22.652], [8.359, 2.537, 15.258], [5.568, 6.57, 24.049], [5.16, 10.21, 18.46], [7.381, 4.12, 14.558], [5.565, 1.316, 24.039], [8.466, 5.682, 18.201], [3.376, 6.735, 19.822], [0.309, 0.023, 24.409], [5.449, 0.172, 20.372], [0.139, 9.932, 18.166], [1.785, 5.262, 20.066], [7.953, 9.894, 17.815], [6.077, 5.844, 14.973], [7.267, 2.504, 18.226], [7.314, 5.274, 24.426], [9.066, 6.571, 24.048], [3.814, 2.463, 24.468], [3.817, 3.907, 22.943], [2.064, 0.068, 22.456], [5.451, 7.668, 16.999], [3.817, 5.273, 24.418], [6.434, 3.979, 16.424], [2.976, 0.981, 11.442], [0.507, 9.489, 13.3], [6.468, 0.626, 13.744], [8.782, 4.534, 13.231], [8.874, 9.907, 19.938], [7.658, 8.02, 15.872], [6.048, 1.247, 16.179], [2.358, 3.418, 18.805], [8.892, 7.972, 19.544], [1.794, 0.833, 19.387], [10.026, 1.053, 16.204], [0.196, 6.314, 20.32], [9.572, 9.185, 16.37], [7.073, 9.325, 20.834], [8.632, 5.483, 15.628], [2.051, 9.092, 19.558], [2.196, 1.986, 16.732], [1.603, 9.351, 12.449], [5.215, 5.544, 18.292], [8.865, 1.341, 15.537], [2.746, 5.261, 14.28], [8.201, 0.17, 15.158], [10.366, 3.526, 17.565], [1.638, 5.851, 18.036], [9.454, 1.71, 19.394], [9.802, 6.204, 13.743]]}, "run_times": ["melt and quench of 2 cells with the learned potential PET-MAD, 64 runs (170 atoms): 2,174 to 5,826 s each on 4 vCPUs (AMD EPYC, Intel Xeon).", "r²SCAN relaxation, 128 runs (170 atoms): 224 to 2,794 s each on 16 vCPUs (AMD EPYC, Intel Xeon).", "HSE06 single point, 4 runs (170 atoms): 547 to 1,471 s each on 16 vCPUs (AMD EPYC, Intel Xeon)."]}